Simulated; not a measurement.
{"property": "the formation energy and dipole of a step, from a vicinal face", "crystal": "bcc Mo", "terrace": "(100)", "step": "the step along [010]", "vicinal_face": "(701)", "PBEsol_sizes_ang": {"terraces' width": 10.95, "step's period": 3.13, "step's height": 1.56}, "series": ["The step along [010] on Mo(100), by the terraces' width", "The step along [010] between (100) terraces, on the (701) faces of bcc crystals, by the crystal"], "method": "Plane-wave PAW DFT in VASP 6.6.1, in r²SCAN+rVV10, PBEsol, RPBE and LDA, with the dataset Mo_pv (made for PBE), a cutoff of 400 eV and 0.3 eV of first-order Methfessel–Paxton smearing, from which the energies are extrapolated to none. In rVV10, b is 11.95. PBEsol relaxed the atoms, keeping their symmetry, until no force passed 0.007 eV/Å, with rough real-space projectors and 24 k-points in the whole zone. Each method's energy is a single point on that structure, stretched to the method's own bulk lattice, on 115 k-points in PBEsol and as dense a mesh in the others. Each slab's energy includes a small correction for the truncation of its Ewald sum. The runs have no spin. There is no spin–orbit, zero-point or thermal term. No reconstruction was tried, though some real faces and edges have one.", "definitions": "A vicinal face is a regular staircase of terraces and steps, each one layer high. The step's energy is the face's energy less that of its terraces, for each period or length of step, so it includes the steps' interaction at this spacing. The terraces' part is read from a straight line through the energies of relaxed flat slabs of 5 to 17 layers, whose single points have 1250 k-points, at as many Mo atoms for the area projected on the terrace. That fit, and the mean that gives the terrace's work function, weight the thicker slabs more. The dipole is the fall in the work function from the flat terrace's, times the face's area for each period of step and the vacuum's permittivity, and is positive with its positive end outward. Each slab was cut from the bulk crystal with a centre of inversion, so that its two faces are alike, and no atom is held. Lengths are in Å, and atoms are listed from the outermost in. Neighbours are those within 3.25 Å as cut. An atom's move and the mean change in its distances to them are from the slab as cut. Its d centre is the mean energy of its filled d states, relative to the Fermi level.", "known_errors": "This method missed our check against 13 measured step energies, some of which are free energies at high temperature. r²SCAN+rVV10's median error was 17% (PBEsol 11%, LDA 14%, RPBE 41%), within our mark of 20%, but only 61% of clearly different pairs came in the right order, where we asked for 80%. Its eight values on Cu, Ag, Pt and Pb were all within 20%, and two on TiN(100) within 31%. On Nb(110) it was five times the measured value, whose surface probably held oxygen. Its dipoles were 28% under the measured one on Cu(111), and 76% under on Pt(111). In PBEsol tests, steps' energies on Cu(111), Cu(100), Ru(0001), Mo(110) and Ir(111) stayed within ±1.5% in slabs 16 to 24 Å thick. Al's were up to 17% higher at 18 Å than at 24 Å with a denser k-mesh and wider smearing, and their dipoles were up to 3.5 times as large, or of the other sign. From 24 to 36 Å, four of Al's then stayed within ±3%, though their dipoles still moved by 10 to 28%. One on Ir(110) varied by ±9% from 18 to 30 Å, one on Pb(100) by ±10% from 18 to 24 Å, and one on Pb(111) by ±13% from 18 to 36 Å. On wide terraces of Cu and Ag, a k-mesh 1.7 times as dense each way moved them by 1 to 3%. Relaxing in each method moved those on Cu, Ru, Mo and TiN(100) by at most 0.5%. None of 13 steps found a lower structure when shaken in a cell twice as long.", "step_energy_meV_per_period": {"r²SCAN+rVV10": 16, "PBEsol": 44, "RPBE": 17, "LDA": 51}, "step_energy_meV_per_ang": {"r²SCAN+rVV10": 5.0, "PBEsol": 14.2, "RPBE": 5.5, "LDA": 16.5}, "agreement": "The methods agree on its sign, and their range is 111% of their mean.", "changes_in_PBEsol's_energy_per_period_in_numerical_checks": {"a slab about 13 Å thick in place of 18": "-14 meV (32%)", "a k-mesh about 1.25 times as coarse each way": "+1 meV (3%)", "the two flat slabs of the nearest thicknesses in place of the line through all": "+14 meV (32%)"}, "trial_with_spin": "In r²SCAN+rVV10, on the relaxation's k-mesh and begun with 1 μB on each transition-metal atom, the thinner slab kept no moment over 0.05 μB.", "vicinal_face's_surface_energy_J_per_m2": {"r²SCAN+rVV10": 3.821, "PBEsol": 3.576, "RPBE": 3.017, "LDA": 3.686}, "vicinal_face's_work_function_eV": {"r²SCAN+rVV10": 3.92, "PBEsol": 3.95, "RPBE": 3.66, "LDA": 4.18}, "step_dipole_debye_per_period": {"r²SCAN+rVV10": 0.005, "PBEsol": 0.021, "RPBE": 0.002, "LDA": 0.026}, "change_in_PBEsol's_dipole_on_the_thinner_slab": "+0.007 debye (35%)", "in_PBEsol": {"missing_neighbours_per_period_beyond_the_terraces'": 1.0, "estimate_from_the_terrace's_energy_and_square_roots_of_neighbour_counts_meV_per_period": 394, "fall_in_the_step's_energy_by_relaxation_meV_per_period": 68, "slab": {"face": "(701)", "atoms": {"Mo": 40}, "thickness_in_the_terrace's_layers": 11.4, "cell_ang": [[3.128, 0.0, 0.0], [1.564, 11.059, 0.0], [0.0, 0.0, 29.3]], "upper_face's_atoms_that_lack_neighbours": ["Mo at 1.56 5.14 23.07; 8 neighbours; moved by +0.00 +0.06 -0.21; bonds -3.4%; d centre -2.09 eV", "Mo at 1.56 2.04 22.67; 9 neighbours; moved by +0.00 +0.05 -0.17; bonds -2.3%; d centre -1.93 eV", "Mo at 3.13 9.96 22.23; 9 neighbours; moved by +0.00 +0.01 -0.16; bonds -2.2%; d centre -1.97 eV", "Mo at 3.13 6.79 21.97; 11 neighbours; moved by +0.00 -0.07 +0.02; bonds -1.1%; d centre -2.45 eV", "Mo at 3.13 3.74 21.52; 13 neighbours; moved by +0.00 -0.02 +0.01; bonds -1.1%; d centre -2.90 eV", "Mo at 3.13 0.66 21.11; 13 neighbours; moved by +0.00 -0.01 +0.04; bonds -0.7%; d centre -2.79 eV", "Mo at 1.56 8.64 20.68; 13 neighbours; moved by +0.00 +0.01 +0.06; bonds -0.2%; d centre -2.77 eV"]}}, "terrace's_surface_energy_J_per_m2": {"r²SCAN+rVV10": 3.852, "PBEsol": 3.592, "RPBE": 3.04, "LDA": 3.699}, "terrace's_work_function_eV": {"r²SCAN+rVV10": 3.92, "PBEsol": 3.97, "RPBE": 3.67, "LDA": 4.21}, "bulk_lattices_ang": {"r²SCAN+rVV10": {"a": 3.149}, "PBEsol": {"a": 3.128}, "RPBE": {"a": 3.174}, "LDA": {"a": 3.113}}, "doubts": ["Some of these results are doubtful; see the notes after them."], "notes_on_the_results": {"doubts": ["A numerical check moves PBEsol's 44 meV by 14 meV, so the values may be off by about as much.", "The thinner slab moves PBEsol's dipole of 0.021 debye by 0.007, so the dipoles are only rough."]}, "run_times": ["r²SCAN+rVV10 fit of a bulk lattice, in VASP (1 atoms): 108 s on 16 vCPUs (AMD EPYC).", "PBEsol fit of a bulk lattice, in VASP (1 atoms): 34 s on 16 vCPUs (AMD EPYC).", "RPBE fit of a bulk lattice, in VASP (1 atoms): 27 s on 16 vCPUs (Intel Xeon).", "LDA fit of a bulk lattice, in VASP (1 atoms): 26 s on 16 vCPUs (Intel Xeon).", "PBEsol relaxation of a slab, in VASP (40 atoms): 840 s on 32 vCPUs (AMD EPYC).", "r²SCAN+rVV10 single point of a slab, in VASP (40 atoms): 3,154 s on 32 vCPUs (AMD EPYC).", "PBEsol relaxation of a slab, in VASP, 14 runs (5 to 29 atoms): 96 to 1,713 s each on 16 vCPUs (AMD EPYC).", "r²SCAN+rVV10 single point of a slab, in VASP, 15 runs (5 to 29 atoms): 284 to 2,930 s each on 16 vCPUs (AMD EPYC, Intel Xeon).", "PBEsol single point of a slab, in VASP, 2 runs (40 atoms): 679 to 1,591 s each on 32 vCPUs (AMD EPYC).", "PBEsol single point of a slab, in VASP, 17 runs (5 to 29 atoms): 77 to 1,753 s each on 16 vCPUs (AMD EPYC, Intel Xeon).", "RPBE single point of a slab, in VASP (40 atoms): 1,238 s on 32 vCPUs (AMD EPYC).", "RPBE single point of a slab, in VASP, 17 runs (5 to 17 atoms): 126 to 2,100 s each on 16 vCPUs (AMD EPYC, Intel Xeon).", "LDA single point of a slab, in VASP (40 atoms): 790 s on 32 vCPUs (Intel Xeon).", "LDA single point of a slab, in VASP, 17 runs (5 to 17 atoms): 86 to 1,624 s each on 16 vCPUs (AMD EPYC, Intel Xeon)."]}